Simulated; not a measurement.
{"series": "A free film of monoclinic (P2₁/c) HfO2 with (-111) faces, 6 layers of cations thick, at its crystal's own lattice, with both faces ended alike, doped with 1 × (2 N for O and 1 O vacancy) in the cell", "what_changes": "the ending", "about": "These values are gathered from the members' own records, and the series may have further members that aren't given here. A pair of members is compared in the methods that have both. The methods disagree on it if two put it in opposite orders, each by more than any stated margin, and it's otherwise too close to tell if one is within that margin. Signs are counted likewise. A percentage is null where the mean size is within the margin. Agreement between methods doesn't show that they're right.", "quantities": [{"quantity": "the segregation energy from the middle to the top layer, in eV for each atom of the first-named dopant", "methods_and_checks": ["Single points, in VASP unless another code is named, on r²SCAN+rVV10 structures that the learned potential PET-MAD searched, at 0 K with static nuclei. One-shot HSE06 is HSE06's energy and levels on r²SCAN+rVV10's orbitals, without self-consistency. Each member is in the lowest form that was found to keep its phase and its dopants' depth, and their sites in those needn't be alike. r²SCAN+rVV10's segregation energies, against 4 estimated from annealed surfaces (Y in ZrO2 and Al2O3, Ca in MgO and Mg in Al2O3): 143% off on average (our mark is 50%), and 3 are too large in size; 4 of 4 have the right sign. This missed our marks. Their trends across dopants, and the solution energies, are unchecked. A search with twice the effort, from another seed, found a lower form, by over 0.05 eV a cell, in 3 of 35 of the dopants' depths that keep their phase. The largest gain was 1.05 eV a cell, or 70% of their mean solution energy."], "members": [{"member": "bare", "note": "Its record lists doubts. With the dopants in the second layer, the O vacancy has ended at or partly at the top face, so the values there include its own segregation.", "r²SCAN+rVV10": -0.593, "r²SCAN": -0.551, "PBEsol": -0.486, "LDA": -0.54, "one-shot HSE06": -0.49}, {"member": "2 × (H2O taken up) on each face", "r²SCAN+rVV10": -2.179, "r²SCAN": -2.135, "PBEsol": -1.889, "LDA": -1.972, "one-shot HSE06": -1.987}], "agreement": {"margin": 0.03, "all methods": {"on_each_member's_sign": {"agree": 2, "disagree": 0}, "on_each_pair's_order": {"agree": 1, "disagree": 0}}, "r²SCAN against r²SCAN+rVV10": {"on_each_member's_sign": {"agree": 2, "disagree": 0}, "on_each_pair's_order": {"agree": 1, "disagree": 0}, "mean_difference": 0.043, "mean_absolute_difference_as_percent_of_the_mean_size": 3.1, "mean_absolute_difference_in_changes_between_members_as_percent_of_their_mean_size": 0.1}, "PBEsol against r²SCAN+rVV10": {"on_each_member's_sign": {"agree": 2, "disagree": 0}, "on_each_pair's_order": {"agree": 1, "disagree": 0}, "mean_difference": 0.198, "mean_absolute_difference_as_percent_of_the_mean_size": 14.3, "mean_absolute_difference_in_changes_between_members_as_percent_of_their_mean_size": 11.5}, "LDA against r²SCAN+rVV10": {"on_each_member's_sign": {"agree": 2, "disagree": 0}, "on_each_pair's_order": {"agree": 1, "disagree": 0}, "mean_difference": 0.13, "mean_absolute_difference_as_percent_of_the_mean_size": 9.4, "mean_absolute_difference_in_changes_between_members_as_percent_of_their_mean_size": 9.7}, "one-shot HSE06 against r²SCAN+rVV10": {"on_each_member's_sign": {"agree": 2, "disagree": 0}, "on_each_pair's_order": {"agree": 1, "disagree": 0}, "mean_difference": 0.147, "mean_absolute_difference_as_percent_of_the_mean_size": 10.6, "mean_absolute_difference_in_changes_between_members_as_percent_of_their_mean_size": 5.6}}}, {"quantity": "the segregation energy from the middle to the second layer, in eV for each atom of the first-named dopant", "methods_and_checks": ["Single points, in VASP unless another code is named, on r²SCAN+rVV10 structures that the learned potential PET-MAD searched, at 0 K with static nuclei. One-shot HSE06 is HSE06's energy and levels on r²SCAN+rVV10's orbitals, without self-consistency. Each member is in the lowest form that was found to keep its phase and its dopants' depth, and their sites in those needn't be alike. r²SCAN+rVV10's segregation energies, against 4 estimated from annealed surfaces (Y in ZrO2 and Al2O3, Ca in MgO and Mg in Al2O3): 143% off on average (our mark is 50%), and 3 are too large in size; 4 of 4 have the right sign. This missed our marks. Their trends across dopants, and the solution energies, are unchecked. A search with twice the effort, from another seed, found a lower form, by over 0.05 eV a cell, in 3 of 35 of the dopants' depths that keep their phase. The largest gain was 1.05 eV a cell, or 70% of their mean solution energy."], "members": [{"member": "bare", "note": "Its record lists doubts. With the dopants in the second layer, the O vacancy has ended at or partly at the top face, so the values there include its own segregation.", "r²SCAN+rVV10": -0.488, "r²SCAN": -0.427, "PBEsol": -0.415, "LDA": -0.521, "one-shot HSE06": -0.412}, {"member": "2 × (H2O taken up) on each face", "r²SCAN+rVV10": -0.038, "r²SCAN": -0.031, "PBEsol": -0.049, "LDA": -0.057, "one-shot HSE06": -0.022}], "agreement": {"margin": 0.03, "all methods": {"on_each_member's_sign": {"agree": 1, "disagree": 0, "too_close_to_tell": 1}, "on_each_pair's_order": {"agree": 1, "disagree": 0}}, "r²SCAN against r²SCAN+rVV10": {"on_each_member's_sign": {"agree": 2, "disagree": 0}, "on_each_pair's_order": {"agree": 1, "disagree": 0}, "mean_difference": 0.034, "mean_absolute_difference_as_percent_of_the_mean_size": 12.9, "mean_absolute_difference_in_changes_between_members_as_percent_of_their_mean_size": 12.0}, "PBEsol against r²SCAN+rVV10": {"on_each_member's_sign": {"agree": 2, "disagree": 0}, "on_each_pair's_order": {"agree": 1, "disagree": 0}, "mean_difference": 0.031, "mean_absolute_difference_as_percent_of_the_mean_size": 16.0, "mean_absolute_difference_in_changes_between_members_as_percent_of_their_mean_size": 18.7}, "LDA against r²SCAN+rVV10": {"on_each_member's_sign": {"agree": 2, "disagree": 0}, "on_each_pair's_order": {"agree": 1, "disagree": 0}, "mean_difference": -0.026, "mean_absolute_difference_as_percent_of_the_mean_size": 9.9, "mean_absolute_difference_in_changes_between_members_as_percent_of_their_mean_size": 3.1}, "one-shot HSE06 against r²SCAN+rVV10": {"on_each_member's_sign": {"agree": 1, "disagree": 0, "too_close_to_tell": 1}, "on_each_pair's_order": {"agree": 1, "disagree": 0}, "mean_difference": 0.046, "mean_absolute_difference_as_percent_of_the_mean_size": 17.5, "mean_absolute_difference_in_changes_between_members_as_percent_of_their_mean_size": 13.3}}}, {"quantity": "the segregation energy from the second to the top layer, in eV for each atom of the first-named dopant", "methods_and_checks": ["Single points, in VASP unless another code is named, on r²SCAN+rVV10 structures that the learned potential PET-MAD searched, at 0 K with static nuclei. One-shot HSE06 is HSE06's energy and levels on r²SCAN+rVV10's orbitals, without self-consistency. Each member is in the lowest form that was found to keep its phase and its dopants' depth, and their sites in those needn't be alike. r²SCAN+rVV10's segregation energies, against 4 estimated from annealed surfaces (Y in ZrO2 and Al2O3, Ca in MgO and Mg in Al2O3): 143% off on average (our mark is 50%), and 3 are too large in size; 4 of 4 have the right sign. This missed our marks. Their trends across dopants, and the solution energies, are unchecked. A search with twice the effort, from another seed, found a lower form, by over 0.05 eV a cell, in 3 of 35 of the dopants' depths that keep their phase. The largest gain was 1.05 eV a cell, or 70% of their mean solution energy."], "members": [{"member": "bare", "note": "Its record lists doubts. With the dopants in the second layer, the O vacancy has ended at or partly at the top face, so the values there include its own segregation.", "r²SCAN+rVV10": -0.105, "r²SCAN": -0.123, "PBEsol": -0.071, "LDA": -0.019, "one-shot HSE06": -0.078}, {"member": "2 × (H2O taken up) on each face", "r²SCAN+rVV10": -2.141, "r²SCAN": -2.104, "PBEsol": -1.84, "LDA": -1.915, "one-shot HSE06": -1.966}], "agreement": {"margin": 0.03, "all methods": {"on_each_member's_sign": {"agree": 1, "disagree": 0, "too_close_to_tell": 1}, "on_each_pair's_order": {"agree": 1, "disagree": 0}}, "r²SCAN against r²SCAN+rVV10": {"on_each_member's_sign": {"agree": 2, "disagree": 0}, "on_each_pair's_order": {"agree": 1, "disagree": 0}, "mean_difference": 0.0095, "mean_absolute_difference_as_percent_of_the_mean_size": 2.4, "mean_absolute_difference_in_changes_between_members_as_percent_of_their_mean_size": 2.7}, "PBEsol against r²SCAN+rVV10": {"on_each_member's_sign": {"agree": 2, "disagree": 0}, "on_each_pair's_order": {"agree": 1, "disagree": 0}, "mean_difference": 0.167, "mean_absolute_difference_as_percent_of_the_mean_size": 14.9, "mean_absolute_difference_in_changes_between_members_as_percent_of_their_mean_size": 13.1}, "LDA against r²SCAN+rVV10": {"on_each_member's_sign": {"agree": 1, "disagree": 0, "too_close_to_tell": 1}, "on_each_pair's_order": {"agree": 1, "disagree": 0}, "mean_difference": 0.156, "mean_absolute_difference_as_percent_of_the_mean_size": 13.9, "mean_absolute_difference_in_changes_between_members_as_percent_of_their_mean_size": 6.9}, "one-shot HSE06 against r²SCAN+rVV10": {"on_each_member's_sign": {"agree": 2, "disagree": 0}, "on_each_pair's_order": {"agree": 1, "disagree": 0}, "mean_difference": 0.101, "mean_absolute_difference_as_percent_of_the_mean_size": 9.0, "mean_absolute_difference_in_changes_between_members_as_percent_of_their_mean_size": 7.3}}}, {"quantity": "the solution energy in the middle, against free NH3 and H2O at 0 K, in eV for each atom of the first-named dopant", "methods_and_checks": ["Single points, in VASP unless another code is named, on r²SCAN+rVV10 structures that the learned potential PET-MAD searched, at 0 K with static nuclei. One-shot HSE06 is HSE06's energy and levels on r²SCAN+rVV10's orbitals, without self-consistency. Each member is in the lowest form that was found to keep its phase and its dopants' depth, and their sites in those needn't be alike. r²SCAN+rVV10's segregation energies, against 4 estimated from annealed surfaces (Y in ZrO2 and Al2O3, Ca in MgO and Mg in Al2O3): 143% off on average (our mark is 50%), and 3 are too large in size; 4 of 4 have the right sign. This missed our marks. Their trends across dopants, and the solution energies, are unchecked. A search with twice the effort, from another seed, found a lower form, by over 0.05 eV a cell, in 3 of 35 of the dopants' depths that keep their phase. The largest gain was 1.05 eV a cell, or 70% of their mean solution energy."], "members": [{"member": "bare", "note": "Its record lists doubts. With the dopants in the second layer, the O vacancy has ended at or partly at the top face, so the values there include its own segregation.", "r²SCAN+rVV10": 3.405, "r²SCAN": 3.322, "PBEsol": 3.007, "LDA": 3.264, "one-shot HSE06": 3.05}, {"member": "2 × (H2O taken up) on each face", "r²SCAN+rVV10": 3.388, "r²SCAN": 3.308, "PBEsol": 2.988, "LDA": 3.243, "one-shot HSE06": 3.044}], "agreement": {"margin": 0.03, "all methods": {"on_each_member's_sign": {"agree": 2, "disagree": 0}, "on_each_pair's_order": {"agree": 0, "disagree": 0, "too_close_to_tell": 1}}, "r²SCAN against r²SCAN+rVV10": {"on_each_member's_sign": {"agree": 2, "disagree": 0}, "on_each_pair's_order": {"agree": 0, "disagree": 0, "too_close_to_tell": 1}, "mean_difference": -0.0815, "mean_absolute_difference_as_percent_of_the_mean_size": 2.4, "mean_absolute_difference_in_changes_between_members_as_percent_of_their_mean_size": null}, "PBEsol against r²SCAN+rVV10": {"on_each_member's_sign": {"agree": 2, "disagree": 0}, "on_each_pair's_order": {"agree": 0, "disagree": 0, "too_close_to_tell": 1}, "mean_difference": -0.399, "mean_absolute_difference_as_percent_of_the_mean_size": 11.7, "mean_absolute_difference_in_changes_between_members_as_percent_of_their_mean_size": null}, "LDA against r²SCAN+rVV10": {"on_each_member's_sign": {"agree": 2, "disagree": 0}, "on_each_pair's_order": {"agree": 0, "disagree": 0, "too_close_to_tell": 1}, "mean_difference": -0.143, "mean_absolute_difference_as_percent_of_the_mean_size": 4.2, "mean_absolute_difference_in_changes_between_members_as_percent_of_their_mean_size": null}, "one-shot HSE06 against r²SCAN+rVV10": {"on_each_member's_sign": {"agree": 2, "disagree": 0}, "on_each_pair's_order": {"agree": 0, "disagree": 0, "too_close_to_tell": 1}, "mean_difference": -0.349, "mean_absolute_difference_as_percent_of_the_mean_size": 10.3, "mean_absolute_difference_in_changes_between_members_as_percent_of_their_mean_size": null}}}, {"quantity": "the solution energy in the top layer, against free NH3 and H2O at 0 K, in eV for each atom of the first-named dopant", "methods_and_checks": ["Single points, in VASP unless another code is named, on r²SCAN+rVV10 structures that the learned potential PET-MAD searched, at 0 K with static nuclei. One-shot HSE06 is HSE06's energy and levels on r²SCAN+rVV10's orbitals, without self-consistency. Each member is in the lowest form that was found to keep its phase and its dopants' depth, and their sites in those needn't be alike. r²SCAN+rVV10's segregation energies, against 4 estimated from annealed surfaces (Y in ZrO2 and Al2O3, Ca in MgO and Mg in Al2O3): 143% off on average (our mark is 50%), and 3 are too large in size; 4 of 4 have the right sign. This missed our marks. Their trends across dopants, and the solution energies, are unchecked. A search with twice the effort, from another seed, found a lower form, by over 0.05 eV a cell, in 3 of 35 of the dopants' depths that keep their phase. The largest gain was 1.05 eV a cell, or 70% of their mean solution energy."], "members": [{"member": "bare", "note": "Its record lists doubts. With the dopants in the second layer, the O vacancy has ended at or partly at the top face, so the values there include its own segregation.", "r²SCAN+rVV10": 2.813, "r²SCAN": 2.771, "PBEsol": 2.521, "LDA": 2.724, "one-shot HSE06": 2.56}, {"member": "2 × (H2O taken up) on each face", "r²SCAN+rVV10": 1.209, "r²SCAN": 1.173, "PBEsol": 1.099, "LDA": 1.271, "one-shot HSE06": 1.057}], "agreement": {"margin": 0.03, "all methods": {"on_each_member's_sign": {"agree": 2, "disagree": 0}, "on_each_pair's_order": {"agree": 1, "disagree": 0}}, "r²SCAN against r²SCAN+rVV10": {"on_each_member's_sign": {"agree": 2, "disagree": 0}, "on_each_pair's_order": {"agree": 1, "disagree": 0}, "mean_difference": -0.039, "mean_absolute_difference_as_percent_of_the_mean_size": 1.9, "mean_absolute_difference_in_changes_between_members_as_percent_of_their_mean_size": 0.4}, "PBEsol against r²SCAN+rVV10": {"on_each_member's_sign": {"agree": 2, "disagree": 0}, "on_each_pair's_order": {"agree": 1, "disagree": 0}, "mean_difference": -0.201, "mean_absolute_difference_as_percent_of_the_mean_size": 10.0, "mean_absolute_difference_in_changes_between_members_as_percent_of_their_mean_size": 11.3}, "LDA against r²SCAN+rVV10": {"on_each_member's_sign": {"agree": 2, "disagree": 0}, "on_each_pair's_order": {"agree": 1, "disagree": 0}, "mean_difference": -0.0135, "mean_absolute_difference_as_percent_of_the_mean_size": 3.8, "mean_absolute_difference_in_changes_between_members_as_percent_of_their_mean_size": 9.4}, "one-shot HSE06 against r²SCAN+rVV10": {"on_each_member's_sign": {"agree": 2, "disagree": 0}, "on_each_pair's_order": {"agree": 1, "disagree": 0}, "mean_difference": -0.203, "mean_absolute_difference_as_percent_of_the_mean_size": 10.1, "mean_absolute_difference_in_changes_between_members_as_percent_of_their_mean_size": 6.3}}}, {"quantity": "the change in the top's vacuum level over the bottom's, with the dopants in the top layer, in eV", "methods_and_checks": [{"for": ["bare"], "about": "Single points, in VASP unless another code is named, on r²SCAN+rVV10 structures that the learned potential PET-MAD searched, at 0 K with static nuclei. One-shot HSE06 is HSE06's energy and levels on r²SCAN+rVV10's orbitals, without self-consistency. Each member is in the lowest form that was found to keep its phase and its dopants' depth, and their sites in those needn't be alike. It hasn't been checked against measurements. A search with twice the effort, from another seed, found a lower form, by over 0.05 eV a cell, in 3 of 35 of the dopants' depths that keep their phase. The largest gain was 1.05 eV a cell, or 70% of their mean solution energy. A doped film often has several nearly tied forms, and which is lowest can change the vacuum's step by 1 eV, or as much as its whole size."}, {"for": ["2 × (H2O taken up) on each face"], "about": "Single points, in VASP unless another code is named, on r²SCAN+rVV10 structures that the learned potential PET-MAD searched, at 0 K with static nuclei. One-shot HSE06 is HSE06's energy and levels on r²SCAN+rVV10's orbitals, without self-consistency. Each member is in the lowest form that was found to keep its phase and its dopants' depth, and their sites in those needn't be alike. It hasn't been checked against measurements. A search with twice the effort, from another seed, found a lower form, by over 0.05 eV a cell, in 3 of 35 of the dopants' depths that keep their phase. The largest gain was 1.05 eV a cell, or 70% of their mean solution energy. With hydrogen on the faces, the levels depend on which of several nearly tied arrangements is lowest. In 33 of our first 94 watered films with several forms, those within 0.1 eV of each other differed by over 0.5 eV in the vacuum's step, and by up to 1.9 eV, or 30% of an ionisation energy. A doped film often has several nearly tied forms, and which is lowest can change the vacuum's step by 1 eV, or as much as its whole size."}], "members": [{"member": "bare", "note": "Its record lists doubts. With the dopants in the second layer, the O vacancy has ended at or partly at the top face, so the values there include its own segregation.", "r²SCAN+rVV10": -0.38, "r²SCAN": -0.39, "PBEsol": -0.35, "LDA": -0.36}, {"member": "2 × (H2O taken up) on each face", "r²SCAN+rVV10": -0.78, "r²SCAN": -0.79, "PBEsol": -0.77, "LDA": -0.79}], "agreement": {"margin": 0.05, "all methods": {"on_each_member's_sign": {"agree": 2, "disagree": 0}, "on_each_pair's_order": {"agree": 1, "disagree": 0}}, "r²SCAN against r²SCAN+rVV10": {"on_each_member's_sign": {"agree": 2, "disagree": 0}, "on_each_pair's_order": {"agree": 1, "disagree": 0}, "mean_difference": -0.01, "mean_absolute_difference_as_percent_of_the_mean_size": 1.7, "mean_absolute_difference_in_changes_between_members_as_percent_of_their_mean_size": 0.0}, "PBEsol against r²SCAN+rVV10": {"on_each_member's_sign": {"agree": 2, "disagree": 0}, "on_each_pair's_order": {"agree": 1, "disagree": 0}, "mean_difference": 0.02, "mean_absolute_difference_as_percent_of_the_mean_size": 3.4, "mean_absolute_difference_in_changes_between_members_as_percent_of_their_mean_size": 5.0}, "LDA against r²SCAN+rVV10": {"on_each_member's_sign": {"agree": 2, "disagree": 0}, "on_each_pair's_order": {"agree": 1, "disagree": 0}, "mean_difference": 0.005, "mean_absolute_difference_as_percent_of_the_mean_size": 2.6, "mean_absolute_difference_in_changes_between_members_as_percent_of_their_mean_size": 7.5}}}]}